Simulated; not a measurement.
{"what": "Modifying a surface, as before an etch: added N, on bare CoSi₂(111), ending in a Si–Co–Si trilayer", "coverage": "1 N atom in the cell, which is 0.9 per nm², or 1/9 for each (1×1) cell of the unreconstructed face", "series": "The coverage changes, through 1, 4, 9, 14 and 18 in the cell.", "method": "Plane-wave PAW DFT in our DFT code, with a smooth cutoff centred on 570 eV, a shifted 3×3 mesh, a dipole correction, and Gaussian smearing of 0.2 eV, extrapolated to zero. Slabs and gases were relaxed in r²SCAN+rVV10. RPBE and rev-vdW-DF2 are single points on the r²SCAN+rVV10 structures and lattice, and of those only rev-vdW-DF2 has dispersion. The cell keeps the untreated lattice, so a modified layer can be strained. Energies have no zero-point, thermal or spin–orbit terms, and none is a barrier. Each slab's energy had a search for lower electronic states, spin-polarised ones included. Each gas is the lowest of a few shapes, in each functional's own lowest spin, which needn't be the measured ground state.", "starting_surface": "Co₂₇Si₅₄, over 109.8 Å². The slab was cut from the bulk crystal, with 3 Si–Co–Si trilayers. The lowest is held at the bulk's places.", "search": "Basin hopping with short anneals, on the learned potentials PET-MAD-XS and PET-MAD-S (1.6), which have no spin, tried 5,080 structures, with the added atoms on the surface, in its bonds and beneath it. The lowest structures with other added elements were also tried here, first on a learned potential. The surface's own atoms could move, but none was added or lost. A structure didn't count if a molecule had come off, if two like added atoms had bonded, if one lay among the held atoms, or if it stood over 6 Å above the starting top. DFT calculated 13 of them and relaxed 8, with PET-MAD-S choosing the optimiser's steps. DFT ranked them without spin, apart from the few that had a search for lower states, and then tried 2 of the others again with spin. The lowest in this cell needn't be the real surface's form, nor one that it can reach.", "known_errors": "This surface's values haven't been checked against measurements. On elemental metals, r²SCAN+rVV10 overbound 14 measured adatoms by a mean 12% of their bonds (0.41 eV), and RPBE erred by 5%. Against nine measured enthalpies of reactions among main-group gases, the bare electronic energies were off by a mean 2% (0.16 eV) in r²SCAN+rVV10, 8% in RPBE, 5% in rev-vdW-DF2 and 2% in HSE06. Against four of tungsten's fluorides, which also lack spin–orbit coupling, r²SCAN+rVV10 overbound by a mean 7% (0.9 eV). Removal energies haven't been checked against measurements, and aren't etch rates. They can jump by several eV between coverages, with how well the hole heals. Of about 1,600 whose remaining atoms another calculation also reached, a fifth were over 10% lower with the rest in its lowest known form. RPBE's removal energies can be far below the others'. In one test each on Si, TiN and HfO₂, relaxing the slabs in RPBE at its own volume raised them by 1, 5 and 19% (up to 0.65 eV), which closed under a fifth of that difference. A second search, twice as hard and from another seed, ended over 0.05 eV a cell above or below the first in 3 of 78 plain overlayers, and in 33 of 76 rebuilt layers. Those 33 differed by a median 3% of the mean reaction energy (0.04 eV), and four by over 10%. On the same structures and one k-point, VASP differed from our DFT code by a mean 0.7% in both 173 reaction energies (0.01 eV) and 100 removal energies (0.03 eV). Lower structures can still have been missed. A rebuilt layer's shift of levels depends on the structure that its search ended in, which all the methods share. In 76 such layers a second search moved it by a mean 22% (0.24 eV) in r²SCAN+rVV10, and by up to 2 eV, with a change of sign. It moved 78 plain overlayers' shifts by a mean 4%, and seven of those by 0.05 to 0.5 eV. ", "doubts": ["Some of these results are doubtful; see the notes after them."], "lowest_structure_in_r²SCAN+rVV10": "Back bonds broken in the cell: 3. Added atoms that lie beneath a neighbour: 0.", "reaction_energies_eV (negative is downhill)": [{"reaction": "1/2 N₂(g) → N(surface)", "mean_from_the_starting_surface": {"r²SCAN+rVV10": 0.01, "RPBE": 0.38, "rev-vdW-DF2": -0.03}, "methods_on_its_sign": "too near zero to tell"}, {"reaction": "N(g) → N(surface)", "mean_from_the_starting_surface": {"r²SCAN+rVV10": -4.79, "RPBE": -4.68, "rev-vdW-DF2": -5.19}, "methods_on_its_sign": "they agree"}, {"reaction": "NH₃(g) → N(surface) + 3/2 H₂(g)", "mean_from_the_starting_surface": {"r²SCAN+rVV10": 1.0, "RPBE": 1.19, "rev-vdW-DF2": 0.81}, "methods_on_its_sign": "they agree"}], "taking_off_an_atom": {"about": "The energy to take one atom of the surface into the gas, alone or with ligands from within 5 Å. PET-MAD-S ranked up to 12 unlike atoms that have enough within that reach, mostly with only their own and the nearest others, and DFT relaxed what the easiest of those left behind. That had no further search, so each value is an upper bound on its reaction's energy in this cell. A lone atom was taken from a modified site. Bonds and moves are net changes, since a like atom can drop into the hole. Only these products were tried.", "from_this_surface": [{"leaves_as": "Co(g)", "its_unpaired_electrons_in_r²SCAN+rVV10": 3, "energy_eV": {"r²SCAN+rVV10": 5.32, "RPBE": 5.0, "rev-vdW-DF2": 5.83}, "methods_on_the_sign": "they agree", "bonds_cut": {"Co–Si": 4, "Co–N": 1}, "atoms_tried": 1, "largest_move_of_the_rest_Å": 0.65}], "from_the_starting_surface": [{"leaves_as": "Co(g)", "its_unpaired_electrons_in_r²SCAN+rVV10": 3, "energy_eV": {"r²SCAN+rVV10": 6.18, "RPBE": 5.77, "rev-vdW-DF2": 6.63}, "methods_on_the_sign": "they agree", "bonds_cut": {"Co–Si": 7}, "atoms_tried": 1, "largest_move_of_the_rest_Å": 0.15}]}, "the_modified_layer": {"about": "All in r²SCAN+rVV10, as means over each group. For the surface's own atoms, two numbers are the values before and after the modification. Bonds are judged by distance. A back bond joins two of the starting surface's atoms, other than H and terminal groups, and counts as broken once it's 25% longer or another atom has gone into it. ICOHP (more negative for a stronger covalent bond, and not a bond energy) and the bond order ICOBI come from our DFT code's own, still provisional projection, and compare only between bonds of the same elements. Bader's charges are left out where their basins are in doubt. Löwdin's depend on the projection, and show only trends.", "added_atoms": [{"atoms": "1 N, bonded to 1 Co and 3 Si", "height_over_those_Å": 0.31, "Bader_charge_e": -2.08, "Löwdin_charge_e": -0.83, "N–Si": {"length_Å": 1.901, "range_Å": [1.86, 1.98], "ICOHP_eV": -5.51, "ICOBI": 0.64}, "N–Co": {"length_Å": 1.868, "ICOHP_eV": -3.18, "ICOBI": 0.42}}], "lowest_and_highest_added_atom_over_the_starting_top_Å": [-0.12, -0.12], "mean_distance_to_the_nearest_like_added_atom_Å": {"N": 11.26}, "the_surface's_atoms": [{"atoms": "1 Co, bonded to 1 N of the added atoms", "rise_Å": 0.09, "Bader_charge_e": [-1.02, -0.18], "change_of_Löwdin_charge_e": 0.22, "size_of_the_Hirshfeld_moment_μB": [0, 0.83], "back_bonds_an_atom": {"before": 7.0, "kept": 4.0, "broken": 3.0}, "kept_back_bonds": {"to": "Si", "length_Å": [2.293, 2.343], "ICOHP_eV": [-1.95, -2.26], "ICOBI": [0.329, 0.413]}}, {"atoms": "3 Si, bonded to 1 N of the added atoms", "rise_Å": 0.11, "Bader_charge_e": [0.46, 0.95], "change_of_Löwdin_charge_e": 0.28, "back_bonds_an_atom": {"before": 3.3, "kept": 2.3, "broken": 1.0}, "kept_back_bonds": {"to": "Co", "length_Å": [2.281, 2.265], "ICOHP_eV": [-2.16, -2.36], "ICOBI": [0.369, 0.42]}}], "broken_back_bonds_in_the_cell": 3, "the_cell's_net_and_summed_absolute_moments_μB": {"after": [0.78, 1.1]}}, "levels_eV": {"work_function_before_and_after": {"r²SCAN+rVV10": [5.33, 5.04], "RPBE": [5.05, 4.78], "rev-vdW-DF2": [5.3, 5.03]}, "its_change": {"r²SCAN+rVV10": -0.29, "RPBE": -0.27, "rev-vdW-DF2": -0.27}}, "other_structures": {"others_that_r²SCAN+rVV10_relaxed_to_within_0.01_to_0.2_eV_a_cell": 4, "some_with_other_sites_or_bonds (which needn't be the next lowest)": [{"r²SCAN+rVV10_energy_above_this_one_eV_a_cell": 0.02, "added_atoms": "1 N bonded to 2 Co and 2 Si. Broken bonds of the surface's own: 1."}, {"r²SCAN+rVV10_energy_above_this_one_eV_a_cell": 0.09, "added_atoms": "1 N bonded to 2 Co and 2 Si. Broken bonds of the surface's own: 0."}]}, "structure": {"about": "Relaxed in r²SCAN+rVV10, in Cartesian Å, and without its 36 deepest atoms.", "cell": [[11.259, 0.0, 0.0], [-5.629, 9.75, 0.0], [0.0, 0.0, 27.0]], "added": ["N -1.88 9.00 9.47"], "others": ["Si 3.75 2.97 10.24", "Si -0.09 8.55 9.72", "Si -3.67 8.55 9.72", "Si 3.75 8.67 9.64", "Si 7.54 2.15 9.62", "Si -0.03 2.15 9.62", "Si 5.61 5.39 9.59", "Si 1.90 5.39 9.59", "Si -1.87 5.37 9.58", "Co 3.75 1.07 9.02", "Co 1.77 9.69 9.00", "Co 1.94 3.16 9.00", "Co 5.57 3.16 9.00", "Co -5.52 9.69 9.00", "Co 9.38 3.21 8.96", "Co 7.50 6.47 8.94", "Co 0.01 6.47 8.94", "Co 3.76 6.51 8.91", "Si -1.88 7.50 8.19", "Si 9.38 1.00 8.19", "Si 7.47 4.28 8.17", "Si 0.04 4.28 8.17", "Si 1.90 7.55 8.11", "Si 5.61 7.55 8.11", "Si 3.75 4.36 8.10", "Si 1.75 1.13 8.05", "Si 5.76 1.13 8.05", "Si 9.38 3.23 6.66", "Si 1.89 9.71 6.66", "Si 5.62 9.72 6.65", "Si 7.50 6.48 6.65", "Si 0.01 6.48 6.64", "Si 1.87 3.26 6.64", "Si 5.64 3.26 6.64", "Si 3.76 6.51 6.62", "Si 3.76 0.08 6.56", "Co -1.88 7.66 5.94", "Co 9.38 1.06 5.88", "Co 7.51 4.33 5.86", "Co 0.00 4.33 5.86", "Co 3.75 4.31 5.85", "Co 1.87 7.58 5.84", "Co 5.64 7.58 5.84", "Co 5.66 1.08 5.84", "Co 1.86 1.08 5.84"]}, "notes_on_the_results": {"doubts": ["It's magnetic in r²SCAN+rVV10 (1.1 μB over all atoms) but hardly or not at all in RPBE, so that may be r²SCAN's known excess of magnetism."]}, "run_times": ["r²SCAN+rVV10 relaxation of the starting surface in our DFT code, with other functionals' single points (81 atoms): 1,165 s on 16 vCPUs (AMD EPYC).", "r²SCAN+rVV10 relaxations of a gas in our DFT code, with other functionals' single points, 5 runs (1 to 4 atoms): 29 to 666 s each on 8 vCPUs (AMD EPYC, Intel Xeon).", "relaxations with the treatment undone, on the learned potential PET-MAD-S (1.6): 17 s on 32 vCPUs (Intel Xeon 6975P-C).", "r²SCAN+rVV10 relaxations of the surfaces that products leave behind, in our DFT code, with other functionals' single points, 2 runs (80 to 81 atoms): 651 to 1,722 s each on 32 vCPUs (Intel Xeon).", "basin hopping on the learned potentials PET-MAD-XS and PET-MAD-S (1.6), 2 runs (82 atoms): 1,008 to 1,502 s each on 16 vCPUs (AMD EPYC).", "r²SCAN+rVV10 relaxations of a coverage's candidates in our DFT code, with other functionals' single points, 2 runs (82 atoms): 1,370 to 10,975 s each on 32 vCPUs (Intel Xeon).", "relaxations with a learned potential, and not DFT (82 atoms): 1 s on one shared H100."]}